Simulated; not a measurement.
{"formula": "NaGaHfBr6", "space_group": "P-31c", "property": "relaxed structure and formation energy", "method": {"name": "r²SCAN+rVV10", "program": "dft"}, "notes": ["A learned potential took the relaxation's first steps, and DFT finished it. No distortion of lower symmetry was looked for, except any that an order of spins or orbitals brings, so the crystal may be unstable against one.", "The values with spin–orbit coupling rest on a further run, with no atom moved. All the others leave it out.", "The hull is built from a list of measured and predicted phases of these elements, in the same method. Most of those were relaxed by a learned potential and then loosely by DFT, which in a few left the potential's cell as it was.", "In our tests the cohesive energies of 22 transition metals missed by 0.4 eV per atom on average, and a compound carries its elements' errors in proportion.", "Our list of phases has no other structure of this formula, so none was compared.", "The gap of a halide in r²SCAN+rVV10 is typically 25 to 35% too narrow, by our tests."], "structure": {"cell": {"a": 7.153, "c": 12.713}, "sites": [["Na", "2c", "1/3", "2/3", 0.25], ["Ga", "2b", 0, 0, 0], ["Hf", "2d", "2/3", "1/3", 0.25], ["Br", "12i", 0.0305, 0.3752, 0.6302]], "relaxed_in": "r²SCAN+rVV10", "before_relaxation": {"source": "a calculated one from the Alexandria database", "space_group": "P-31c", "cell": {"a": 7.322, "c": 13.171}, "sites": [["Na", "2c", "1/3", "2/3", 0.25], ["Ga", "2b", 0, 0, 0], ["Hf", "2d", "2/3", "1/3", 0.25], ["Br", "12i", 0.0369, 0.378, 0.634]]}}, "values": {"formation_energy_eV_per_atom": -1.38, "energy_above_hull_meV_per_atom": 46, "cohesive_energy_eV_per_atom": 3.57, "band_gap_eV": 2.28, "gap_is_direct": false, "least_direct_gap_eV": 2.58, "density_g_per_cm3": 4.43, "volume_Å3_per_atom": 31.3, "magnetic_order": "none", "formation_energy_with_spin_orbit_eV_per_atom": -1.376, "band_gap_with_spin_orbit_eV": 2.24, "least_direct_gap_with_spin_orbit_eV": 2.5, "dimensions_of_bonding": 3, "is_polar": false, "nearest_neighbours_Å": {"Hf–Br": 2.62, "Na–Br": 2.9, "Ga–Br": 3.07}, "neighbours": {"Na": "6 Br at 2.90 Å [NaBr₆ octahedron, angles 78 to 95°]", "Ga": "6 Br at 3.07 Å [GaBr₆ octahedron, angles 86 to 94°]", "Hf": "6 Br at 2.62 Å [HfBr₆ octahedron]", "Br": "1 Hf at 2.62 Å, 1 Na at 2.90 Å and 1 Ga at 3.07 Å"}, "lowest_mixture_of_other_formulas": [{"formula": "HfBr4", "space_group": "P2/c", "share_of_atoms": 0.417, "formation_energy_eV_per_atom": -1.57, "structure_is_by_analogy": true}, {"formula": "NaGaBr3", "space_group": "P2_1/m", "share_of_atoms": 0.278, "formation_energy_eV_per_atom": -1.26, "structure_is_by_analogy": true}, {"formula": "Na2HfBr6", "space_group": "P-31m", "share_of_atoms": 0.25, "formation_energy_eV_per_atom": -1.687, "structure_is_by_analogy": true}, {"formula": "Ga", "share_of_atoms": 0.056}], "energy_above_that_mixture_meV_per_atom": 46}, "notes_on_the_results": {"notes": ["Through its 6 Br, Na shares edges with 3 Hf, and corners with 6 Ga. Through its 6 Br, Ga shares corners with 6 Na and 6 Hf. Through its 6 Br, Hf shares edges with 3 Na, and corners with 6 Ga.", "The formation energy is relative to bcc Na, α-Ga, hcp Hf and solid Br₂.", "No moments survive from a start with parallel spins.", "The band gap is indirect, from Γ to M. The least direct gap lies at Γ."], "on_the_method": {"known_error": "On compounds with a large volume per atom in our tests, it missed measured formation enthalpies by 0.06 eV per atom and volumes by 1.7% on average. Its competing phases and elements may have used any of our builds. Put on one zero, their energies agreed within 0.13 meV per atom in nine of ten, but about one magnetic run in fifty ended in another state."}}, "run_times": {"relaxation_and_ground_state": ["The learned potential PET-MAD, first guess at the structure, which DFT may not use (18 atoms): 12 s on 4 vCPUs (AMD EPYC).", "r²SCAN+rVV10 single point (18 atoms, 32 k-points, spin-polarised): 10 s on 16 vCPUs (Intel Xeon).", "r²SCAN+rVV10 single point (18 atoms, 12 k-points): 9 s on 4 vCPUs (Intel Xeon).", "r²SCAN+rVV10 relaxation, 2 runs (18 atoms): 8 s (75 k-points, 2 steps) and 16 s (32 k-points, 6 steps) on 16 vCPUs (Intel Xeon).", "r²SCAN+rVV10 single point with band energies, 2 runs (18 atoms, 32 k-points): 10 s (bands at 9 k-points) and 11 s (bands at 25 k-points) on 16 vCPUs (Intel Xeon).", "r²SCAN+rVV10+SOC single point with band energies (18 atoms, 12 k-points, bands at 8 k-points): 16 s on 16 vCPUs (Intel Xeon).", "Together these used 20 vCPU-minutes."]}}